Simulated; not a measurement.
{"formula": "Ga7AlP8", "space_group": "F-43m", "property": "point defect", "of": {"defect": "P on Al's site"}, "method": {"name": "r²SCAN supercell at one k-point, searched from several starting structures in PBEsol, corrected for its size, and set against HSE06's band edges", "program": "VASP 6.6.1, with our DFT code for the band edges and the permittivity, and pydefect 0.10.1 for the correction", "known_error": "This sort of defect wasn't checked systematically, but donors' levels deeper than 0.1 eV were 0.4 eV from measured ones on average, and anion vacancies' 0.6 eV; formation energies were 0.5 eV off for Schottky and Frenkel pairs, nearly all in halides, and a like calculation of neutral oxygen vacancies was 0.8 eV off."}, "notes": ["Only the nearest neighbours are listed, so longer bonds may be left out.", "The remaining notes are on the crystal's structure and ground state.", "The gap in r²SCAN is typically 20 to 30% too narrow, by our tests."], "values": {"host_band_gap_eV": 2.27, "stable_charges": [2, 1, 0, -1], "transition_levels": [{"charges": "+2/+1", "above_valence_band_eV": 1.01, "below_conduction_band_eV": 1.26}, {"charges": "+1/0", "above_valence_band_eV": 1.34, "below_conduction_band_eV": 0.93}, {"charges": "0/-1", "above_valence_band_eV": 1.97, "below_conduction_band_eV": 0.3}], "formation_energy_with_fermi_level_at_valence_band_top_eV": {"+2": -0.33, "+1": 0.68, "0": 2.02, "-1": 3.98, "-2": 6.31}, "formation_energy_with_fermi_level_in_mid_gap_eV": 1.81, "growth_for_these_energies": {"favours_the_defect": "most", "chemical_potentials_from_elements_at_0_K_eV": {"P": 0.0, "Al": -1.49}, "in_equilibrium_with": ["elemental P", "solid GaP from the Materials Project"]}, "opposite_growth": {"chemical_potentials_from_elements_at_0_K_eV": {"P": -1.05, "Al": -0.44}, "in_equilibrium_with": ["elemental Ga", "solid AlP from the Materials Project"], "adds_to_formation_energy_eV": 2.1}, "unpaired_electrons": {"+2": 0, "+1": 1, "0": 0, "-1": 1}, "capture_of_a_carrier": {"charge_before": 2, "captures": "electron", "zero_phonon_line_eV": 1.26, "relaxation_energy_eV": 0.27, "mean_phonon_energy_meV": 33, "huang_rhys_factor": 8.2, "classical_barrier_to_nonradiative_capture_eV": 0.9, "emission_peak_if_radiative_eV": 0.99, "emission_width_at_300_K_eV": 0.3}}, "structure": {"cell": {"a": 10.912}, "sites": [["Ga", "4a", 0, 0, 0], ["Ga", "24g", 0.0001, 0.25, 0.25], ["Al", "4b", 0.5, 0.5, 0.5], ["P", "16e", 0.375, 0.375, 0.375], ["P", "16e", 0.875, 0.875, 0.875]], "relaxed_in": "r²SCAN", "starting_structure": "an ordered model of a disordered alloy, made by putting other elements into a structure from the Materials Project or the Crystallography Open Database and relaxing it with the learned potential PET-OMat"}, "ground_state": {"method": "r²SCAN", "program": "our DFT code", "energy_above_hull_meV_per_atom": 2, "magnetic_order": "none"}, "notes_on_the_results": {"notes": ["Charges from +2 to −2 were calculated, in a supercell of 64 atoms whose images lie 10.9 Å apart. There, at one mean-value k-point, away from Γ, VASP relaxed 18 defect structures with PBEsol, and then, with r²SCAN, the best at each charge that the defect held. A relaxation stops, often at its first step in the second functional, once it is predicted to gain under 4 meV more in the first or 8 meV in the second, and that gain is counted. One that runs out of steps may have up to 50 meV left. The size correction (after Kumagai and Oba) uses a static permittivity of 11.2.", "Aligned by the mean electrostatic potential, HSE06's valence-band top lies 0.26 eV below r²SCAN's, and its conduction-band bottom 0.14 eV above r²SCAN's, whose gap is 1.87 eV with the supercell's settings. Unless it is said below, a deep level stays put while those edges move, so its depth changes by that edge's shift.", "At a charge of +2, it has 4 P at 2.25 Å, where Al had 4 P at 2.36 Å. At a charge of +1, with one unpaired electron and 76% of the atoms' spin on four P, it has 4 P at 2.27 to 2.32 Å, where Al had 4 P at 2.36 Å. At a charge of 0, it has 4 P at 2.32 to 2.41 Å, where Al had 4 P at 2.36 Å. At a charge of −1, with one unpaired electron and 72% of the atoms' spin on three P, it has 3 P at 2.23 to 2.28 Å, where Al had 4 P at 2.36 Å, and lies 1.1 Å off the site.", "These energies put the crystal 2 meV per atom above its competing phases of other formulas, which is within the functional's error, so it is taken as level with them, which narrows the chemical potentials' range or fixes them.", "At a charge of +2 the defect can capture an electron from the conduction-band bottom, which frees 1.26 eV. The atoms then move, by 2.0 amu^½ Å in mass-weighted distance, and give 0.27 eV to phonons, so the emission peaks at 0.99 eV. Of that relaxation, 0.03 eV is the correction for the cell's size, mostly for the ions' polarisation beyond it. The motion and its forces are only those within the cell. By the forces that set off that motion, the phonons' mean energy is 33 meV, and so the Huang–Rhys factor is 8.2. That makes the band 0.22 eV wide at half its height in the cold, and 0.30 eV at 300 K. The two states' parabolas cross 0.90 eV up, which is the classical barrier to capture without light. Any error in HSE06's gap passes into these energies. Stiff modes rule the phonons' mean energy, so the Huang–Rhys factor is a lower bound. In our tests in GaN, this method's emission peaks were 0.15 to 0.9 eV too low.", "With the Fermi level less than 0.17 eV above the valence-band top its energy is below zero, so it would form until it had pushed the Fermi level back."]}, "run_times": {"this_property": ["Our DFT code, r²SCAN single point (16 atoms, 3×3×3 k-mesh): 6 s on 4 vCPUs (AMD EPYC).", "Our DFT code, HSE06 single point with band energies (16 atoms, 3×3×3 k-mesh, bands at 2 k-points): 29 s on 16 vCPUs (AMD EPYC).", "Our DFT code, r²SCAN single point with band energies (16 atoms, 4×4×4 k-mesh, bands at 4 k-points): 12 s on 4 vCPUs (AMD EPYC).", "Our DFT code, r²SCAN DFPT Γ-point phonons, permittivity and Born charges with their ground state (16 atoms, 4×4×4 k-mesh, 4×4×4 k-mesh for the density and further k-points of its own for the field's response): 49 s on 16 vCPUs (AMD EPYC).", "pydefect, finite-size charge corrections, 19 runs: 2 to 3 s each on 4 vCPUs, summing to 39 s.", "Its runs, timed or not, include those on the perfect crystal, and any on an element, but not those behind its hull of competing phases."]}}